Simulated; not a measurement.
{"formula": "BaVS3", "space_group": "Pnma", "property": "orbital make-up of the electronic states", "method": {"name": "r²SCAN, with Löwdin's projections of the states", "program": "our DFT code", "known_error": "In our tests on 61 crystals, our DFT code and VASP agreed within 0.05 eV on a centre and 1 point on a share nine times in ten, but another choice of orbitals often changes a share by 10 to 60% of itself, and typically moves a centre by 0.1 eV, or by 0.3 for an early metal's d and 0.7 for a metal's p."}, "notes": ["Our DFT code projects the states on free atoms' orbitals, made orthogonal by Löwdin's method, and our own script averages over energy, so counts and shares are approximate.", "A shell's centre is the mean energy of the middle 80% of its filled states, over all its element's atoms, and its marks are the means around their 10% and 90% points. Its count includes its share of the bonds, so a formally empty shell has one too.", "Energies are from the valence-band top, and states are counted down to −17 eV. A shell may have gaps between its marks, so its centre is a mean and needn't be a level. Weight in a distant band can pull a mark far out, and the centre too.", "The shares of the highest filled and the lowest empty state are means over any states that are degenerate with them. Those within 0.3 eV can differ, since a flatter band nearby can outweigh that state.", "The rest of the states lies in shells that aren't named, such as most elements' outer s, or in no orbital, as between the atoms. Most metals' empty p shells aren't projected on, so their neighbours' counts and shares take in part of that weight.", "The empty d shell of Ba is projected on for the shares, and not for the counts.", "The d shell of Ba is wide enough to take in part of the neighbours' states, so its weight in the filled states can be too high.", "These states are calculated without spin–orbit coupling, which would split Ba 5p.", "The remaining notes are on the crystal's structure and ground state.", "r²SCAN can choose the wrong magnetic order, or give one to a crystal that really has none."], "caution": "The crystal's structure or ground state is in some doubt; see the notes after the results.", "values": {"filled_shells": {"Ba 5p": {"electrons_per_atom": 6.0, "centre_eV": -13.02, "lower_mark_eV": -13.6, "upper_mark_eV": -12.1}, "V 3d": {"electrons_per_atom": 3.7, "centre_eV": -2.5, "lower_mark_eV": null, "upper_mark_eV": -0.1}, "S 3p": {"electrons_per_atom": 4.8, "centre_eV": -2.77, "lower_mark_eV": -4.3, "upper_mark_eV": -1.2}}, "shares_within_0.3_eV_of_the_valence_band_top_percent": {"V 3d": 74, "S 3p": 21, "Ba 5d": 2, "the rest": 3}, "shares_within_0.3_eV_of_the_conduction_band_bottom_percent": {"V 3d": 66, "S 3p": 23, "Ba 5d": 5, "the rest": 6}, "shares_of_the_highest_filled_state_percent": {"V 3d": 68, "S 3p": 28, "Ba 5d": 2, "the rest": 3}, "shares_of_the_lowest_empty_state_percent": {"V 3d": 67, "S 3p": 19, "Ba 5d": 5, "the rest": 9}, "other_spins_edge_below_the_valence_band_top_eV": 0.53, "other_spins_edge_above_the_conduction_band_bottom_eV": 0.34, "top_and_bottom_have_opposite_spins": false}, "structure": {"cell": {"a": 5.89, "b": 6.78, "c": 11.882}, "sites": [["Ba", "4c", 0.2952, 0.25, 0.085], ["V", "4c", -0.0089, 0.25, 0.7953], ["S", "4c", 0.3145, 0.25, 0.5475], ["S", "8d", 0.2088, 0.5202, 0.3111]], "relaxed_in": "r²SCAN", "starting_structure": "a calculated one from the Open Quantum Materials Database"}, "ground_state": {"method": "r²SCAN", "program": "our DFT code", "energy_above_hull_meV_per_atom": 9, "magnetic_order": "ferromagnetic", "kind_of_order_is_decided_in_this_method": false}, "notes_on_the_results": {"notes": ["Part of V 3d lies far down, among the s bands, which pull its lower mark down to −5.9 eV, so that isn't given as a value.", "The highest energy at which Ba 5p holds most of the states is −12.73 eV, with no empty range between that and the next filled states.", "The remaining notes are on the crystal's structure and ground state.", "The crystal's relaxation moved far from the starting structure.", "The magnetic order is undecided, since the lowest states are too close to rank with confidence.", "The gap depends on the order: in r²SCAN and on the same k-points, another state, with opposed spins and no net moment, has a gap that is 0.11 eV wider.", "Without a U, the gap in r²SCAN of a compound with moments on an open d shell can be several times too narrow."]}, "run_times": {"this_property": ["Our DFT code, r²SCAN single point with density of states, 2 runs (20 atoms, 75 k-points, 400-point k-mesh for the density of states, spin-polarised): 2.4 min each on 16 vCPUs (Intel Xeon).", "Of these, the runs added for the analysis of the shells (methods run: r²SCAN) used 38 vCPU-minutes.", "Of these, the runs added for the analysis of the band edges (methods run: r²SCAN) used 38 vCPU-minutes.", "A calculation may also rest on runs that weren't added for it."]}}